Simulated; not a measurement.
{"formula": "NbW3Te6Se2", "space_group": "Pmm2", "property": "optical response and colour of a metal", "method": {"name": "r²SCAN+rVV10", "program": "dft", "known_error": "In our tests on 21 metals, its reflectance near 633 nm missed the measured one by 4 percentage points in the median, but by 19 to 28 in copper, TiN and AuAl₂, and in an earlier test by 38 in VN."}, "notes": ["The spectrum is that of independent particles, without local fields or spin–orbit coupling. The free electrons' damping isn't calculated, but taken as 0.1 eV. The transitions between bands are smeared by 0.1 eV, and their lifetimes, which would smooth peaks and dips, are left out.", "A reflectance is a flat surface's at normal incidence, and the colour is that of its mirror reflection in daylight. They and ε are means over polarisations. The film is free-standing and has that mean ε, and the sunlight is AM1.5G. The sphere is far smaller than the wavelength, and a value for a range is a mean over photon energy. The dip is the lowest clear local minimum from 390 to 750 nm, and its place is only rough.", "Local fields would change ε most for light polarised perpendicular to its layers.", "The lowest plasmon is taken as the first energy at which ε₁ rises through zero with an ε₂ under 2, or under 5 if that zero is sharp. The strongest peak of energy loss can lie far higher. Over 8 eV ε₁ often grazes zero, so the plasmon can be many eV wide, and another zero could have counted. Its energy hasn't been tested against measurement."], "structure": {"cell": {"a": 3.52, "b": 13.845, "c": 6.104}, "sites": [["Nb", "1a", 0, 0, 0], ["W", "1b", 0, 0.5, 0.3052], ["W", "1c", 0.5, 0, 0.46], ["W", "1d", 0.5, 0.5, 0.8036], ["Te", "2g", 0, 0.3698, 0.9716], ["Te", "2h", 0.5, 0.1291, 0.8044], ["Te", "2h", 0.5, 0.3693, 0.4707], ["Se", "2g", 0, 0.12, 0.3199]], "relaxed_in": "r²SCAN+rVV10", "starting_structure": "a calculated one, made by putting other elements into a structure from the Materials Project or the Crystallography Open Database and relaxing it with the learned potential PET-OMat"}, "values": {"unscreened_plasma_energy_of_free_electrons_eV": 1.44, "least_unscreened_plasma_energy_over_polarisations_eV": 0.46, "polarisation_of_plasmon_and_onset": "along c", "lowest_plasmon_eV": 19.87, "interband_onset_eV": null, "reflectance_percent": {"450 nm": 40, "550 nm": 43, "633 nm": 42, "650 nm": 42}, "permittivity_at_633_nm": {"ε1": 19, "ε2": 9.5}, "dip_in_reflectance": {"wavelength_nm": 430, "reflectance_percent": 38}, "interband_ε2": {"0.5 eV": 5.3, "0.75 eV": 1.4, "1 eV": 0.72, "1.25 eV": 0.9, "1.5 eV": 3.2, "2 eV": 10, "3 eV": 11, "5 eV": 13}, "colour_CIELAB": {"L*": 71, "a*": -1, "b*": 3, "C*": 4}, "sunlight_absorbed_by_an_opaque_piece_percent": 63, "daylight_through_a_10_nm_film_percent": 30, "width_of_hyperbolic_range_eV": 0.01, "absorption_of_a_small_sphere_in_water_um2_per_um3": {"400 to 700 nm": 6.5, "700 to 1350 nm": 0.72}, "mean_interband_ε2_from_800_to_2500_nm": 1.7}, "ground_state": {"method": "r²SCAN+rVV10", "program": "dft", "energy_above_hull_meV_per_atom": 44, "magnetic_order": "none"}, "notes_on_the_results": {"notes": ["The free electrons' plasma energy is 1.44 eV (1.1 along a, 0.5 along b and 2.2 along c). The plasmon is given for light polarised along c, where the crystal conducts best. That polarisation's ε₁ first rises through zero at 0.55 eV, but with an ε₂ of 4.2 that is too damped to count as a plasmon. With such a loss a zero counts only if its width is under a fifth of its energy, and this one's width is 0.15 eV, which depends on the assumed damping. The lowest zero that is sharp, or has little loss, is the plasmon at 19.87 eV.", "Up to 8 eV, the mean ε₂ of the transitions between bands has local peaks of 13 at 2.4 eV and 16 at 4.2 eV. For light polarised along c, the ε₂ of the transitions between bands is already over 1 at 0.3 eV, the lowest energy that is looked at, so no onset is given. But it falls under 1 higher up. Counting only energies below 5 eV, it stays there longest from 0.73 eV, and that stretch ends at 1.23 eV. A clear window, in which it stays under 1 just above the plasmon, is looked for only where the plasmon lies under 5 eV.", "At 633 nm, by axis, ε is 21 + 15i along a, 15 + 1.3i along b and 22 + 12i along c. Depending on the polarisation, it reflects 47% along a, 35% along b and 46% along c, a contrast of 13 points by the unrounded values.", "Between 0.5 and 5 eV, a small sphere of it in water absorbs with its most prominent peak at 0.52 eV, where its cross-section for each volume is 6.1 μm² per μm³ and ε is −1.7 + 4.8i for the polarisation that absorbs most. By 5 eV that cross-section has risen further, to 39. The sphere's plasmon needs ε₁ near −3.5 and a small ε₂.", "From 4.23 eV to 5.36 eV, ε₁ is negative for one polarisation and positive for another, and that is the widest of several such stretches. But to count as hyperbolic it has to be larger in size than ε₂ in both, and no such range is 0.05 eV wide. Within that stretch it comes nearest at 5.27 eV, where ε is −1.5 + 10i along a, 3.6 + 18i along b and −2.3 + 11i along c.", "The remaining notes are on the crystal's structure and ground state.", "The ground state's Fermi level lies about 0.5 eV below a gap of about 0.8 eV, with 1 hole between them for every 12 atoms."]}, "run_times": {"this_property": ["r²SCAN+rVV10 single point with independent-particle optics (12 atoms, 216 k-points, 195 bands, k·p interpolation between the k-points): 78 s on 16 vCPUs (AMD EPYC)."]}}